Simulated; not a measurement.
{"formula": "Sc6RuIn2", "space_group": "P-62m", "property": "electric field gradients and quadrupole couplings", "method": {"name": "r²SCAN", "program": "dft", "known_error": "In our tests on 74 crystals, none a known magnet or with a U, 83 quadrupole couplings lay typically 10% from the measured ones, but small ones can be far off, and in four salts with nearly degenerate d orbitals Fe's Mössbauer splittings were mostly 1.6 to 3 times too large."}, "notes": ["The gradients are for atoms at rest. Vzz is the tensor's principal value of largest size. A coupling is the size of eQVzz/h, for the isotope's tabulated quadrupole moment Q (Stone, IAEA, INDC(NDS)-0833, 2021). A site's number counts its element's sites in the structure's order.", "Spin–orbit coupling is left out, which can move the gradients at and beside In. In our tests it moved some heavy elements' by next to nothing, and Bi's in Bi₂Se₃ by over half.", "The gradients are those of the magnetic state, whose order, uneven filling of the orbitals or slight distortion can give a site a gradient or an asymmetry that the structure's symmetry forbids. Where it makes a site's atoms differ, the largest is given. An NQR line leaves out the hyperfine field of that order, which would split it."], "caution": "Some of these results are doubtful; see the notes after them.", "structure": {"cell": {"a": 8.111, "c": 3.57}, "sites": [["Sc", "3f", 0.3879, 0, 0], ["Sc", "3g", 0.7584, 0, 0.5], ["Ru", "1a", 0, 0, 0], ["In", "2d", "1/3", "2/3", 0.5]], "relaxed_in": "r²SCAN", "starting_structure": "a calculated one from the Alexandria database"}, "values": {"sites": {"Sc1": {"Vzz_1e21_V_per_m2": -1.56, "asymmetry": 0.89, "isotope": "45Sc", "quadrupole_coupling_size_MHz": 8.27, "highest_NQR_line_MHz": 1.62}, "Sc2": {"Vzz_1e21_V_per_m2": 1.52, "asymmetry": 0.41, "isotope": "45Sc", "quadrupole_coupling_size_MHz": 8.07, "highest_NQR_line_MHz": 1.7}, "Ru": {"Vzz_1e21_V_per_m2": 11.2, "asymmetry": 0.0, "isotope": "101Ru", "quadrupole_coupling_size_MHz": 125, "highest_NQR_line_MHz": 37.4}, "In": {"Vzz_1e21_V_per_m2": 18.1, "asymmetry": 0.0, "Vzz_axis": "along c", "isotope": "115In", "quadrupole_coupling_size_MHz": 337, "highest_NQR_line_MHz": 56.2}}}, "ground_state": {"method": "r²SCAN", "program": "dft", "energy_above_hull_meV_per_atom": 41, "magnetic_order": "ferromagnetic"}, "notes_on_the_results": {"notes": ["By Löwdin's projections, In's p orbital along the axis of Vzz holds 0.78 electrons, and the two across it 1.09 each on average. These counts move charge from anions to cations, so they compare only between sites with like neighbours, and to about 0.03 electron. In our tests such counts followed large changes of a gradient, but not always those of about 10%.", "At Sc1, Sc2 and Ru, a coarser mesh of k-points may change the gradient by up to a quarter, or by 0.04 × 10²¹ V/m² where it is small.", "Where the asymmetry is near 1, Vzz's sign and axis say little.", "The remaining notes are on the crystal's structure and ground state.", "DFT often gives a metal weak moments that the real one lacks, so this one's may not be real."]}, "run_times": {"this_property": ["r²SCAN single point with electric field gradients, 2 runs (9 atoms, spin-polarised): 79 s (1,152 k-points) and 2.2 min (2,300 k-points) on 16 vCPUs (AMD EPYC).", "r²SCAN single point (9 atoms, 504 k-points, spin-polarised): 2.8 min on 4 vCPUs (AMD EPYC).", "Together these used 68 vCPU-minutes."]}}